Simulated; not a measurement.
{"formula": "GdYScSbO7", "space_group": "Imma", "property": "lattice thermal conductivity", "of": {"temperature_K": 600}, "method": {"name": "the phonons' Boltzmann equation with three-phonon, four-phonon and isotope scattering but none by spins, and wave-like tunnelling between branches, on forces from r²SCAN", "program": "The DFT code, phono3py 4.13 and FourPhonon 1.3, with our own scripts for the force constants", "known_error": "In our tests near 300 K, some in PBEsol, crystals that were too anharmonic for this method or had imaginary modes came out at 0.3 to 4 times the measured value."}, "notes": ["Gd and Y are ordered here on sites with like surroundings, over which a real sample may mix them at random. The conductivity is the ordered model's. Scattering by disorder is left out, so the disordered alloy's may be several times lower, above all where it mixes unlike masses.", "The forces are those of the antiferromagnetic state that was calculated, at 0 K. Heat that the spins carry is left out, and so is their scattering of phonons. That scattering would lower the lattice's part, above all where the spins are disordered. In our test at 300 K, MnF₂, MnO and MnTe, and NiO and Fe₂O₃ with a U, came out at 0.7 to 1.4 times their measured conductivities, but Cr₂O₃ at 3.4 times.", "Wavevectors q are in the reciprocal axes of the conventional cell.", "The values leave out spin–orbit coupling.", "The remaining notes are on the crystal's structure and ground state.", "The gap in r²SCAN is typically 20 to 30% too narrow, by our tests.", "r²SCAN can choose the wrong magnetic order, or give one to a crystal that really has none."], "caution": "Some of these results are doubtful; see the notes after them.", "structure": {"cell": {"a": 7.308, "b": 7.404, "c": 10.357}, "sites": [["Gd", "4a", 0, 0, 0], ["Y", "4c", 0.25, 0.25, 0.25], ["Sc", "4d", 0.25, 0.25, 0.75], ["Sb", "4b", 0, 0, 0.5], ["O", "4e", 0, 0.25, 0.1322], ["O", "4e", 0, 0.25, 0.4292], ["O", "4e", 0, 0.25, 0.8478], ["O", "16j", 0.1991, 0.0292, 0.6259]], "relaxed_in": "r²SCAN", "starting_structure": "a calculated one from the Materials Project"}, "values": {"conductivity_W_per_m_K": null}, "ground_state": {"method": "r²SCAN", "program": "dft", "energy_above_hull_meV_per_atom": 0, "magnetic_order": "antiferromagnetic"}, "notes_on_the_results": {"notes": ["The conductivity isn't settled, since at 600 K the calculated widths of its phonons are on average 10.1% of their frequencies, and we trust this perturbation theory only up to 8%. The fitted force constants give no imaginary phonon.", "The solution itself came to 1.52 W/(m K), as a mean over directions. That and the figures below may be far off, and count as no values. In our tests, crystals that were too anharmonic mostly came out at 0.4 to 0.9 times their measured conductivities, but CuI at 4 times. The force constants were fitted to the forces in 64 randomly displaced supercells, with Born charges found by perturbation theory with PBEsol, on the crystal as relaxed in that.", "By direction, the solution came to 1.54 W/(m K) along a, 1.66 along b and 1.35 along c.", "The heat capacity is 3.02 MJ/(m³ K). In displacements as large as classical thermal motion's, the cubic forces are 19% of the harmonic ones. The strongest bonds set that figure, which says little of a loosely held atom. Over all the modes, most of which carry little heat, the phonons' widths are on average 10.1% of their frequencies. Four-phonon collisions make 23% of the scattering of those that carry the heat.", "Half of the heat is carried by phonons below 77 cm⁻¹, and nine tenths below 519, in a spectrum that reaches 813. Half is carried by free paths of over 3.7 nm, in modes that hold 0.55% of the heat capacity. Half is carried by phonons that are faster than 3.1 km/s, and half by those that live longer than 0.92 ps. These medians follow whichever modes still carry the heat, so more scattering can raise them.", "By frequency, in steps of 100 cm⁻¹ from zero, the shares of the heat are 60, 13, 7, 6, 4, 3 and 5%, with 3% above 700. By branch, counted from the lowest at each wavevector, the first 6 carry 21, 22, 3, 4, 3 and 9%, and the other 60 together 39%.", "These are the 8 modes with the largest shares of the heat on this mesh of 250 wavevectors, each with its number of equivalent wavevectors, its frequency, speed and lifetime, and their joint share: branch 1 at q = (0, 1/5, 0), ×2, 36 cm⁻¹, 3.6 km/s, 18 ps, 7.9%; branch 2 at q = (1/5, 0, 0), ×2, 36 cm⁻¹, 3.7 km/s, 9.1 ps, 4.2%; branch 2 at q = (0, 1/5, 1/5), ×4, 43 cm⁻¹, 3.4 km/s, 6.0 ps, 3.8%; branch 2 at q = (1/5, 0, 1/5), ×4, 43 cm⁻¹, 3.4 km/s, 5.8 ps, 3.6%; branch 1 at q = (0, 0, 1/5), ×2, 24 cm⁻¹, 3.6 km/s, 12 ps, 3.4%; branch 4 at q = (0, 1/5, 0), ×2, 62 cm⁻¹, 6.0 km/s, 2.4 ps, 2.9%; branch 2 at q = (0, 1/5, 0), ×2, 36 cm⁻¹, 3.9 km/s, 5.4 ps, 2.7%; branch 1 at q = (1/5, 0, 0), ×2, 35 cm⁻¹, 3.6 km/s, 5.7 ps, 2.6%. The modes nearest Γ also stand for the longer waves that the mesh misses, so their shares, and those of the lowest frequencies, depend on the mesh. The four-phonon rates are sampled at random, so the lifetime and share of a mode that is scattered mostly that way can be far off.", "It would be 24% higher without four-phonon scattering, the same with one isotope of each element, and the same by relaxation times. Tunnelling between modes gives 53% of it, or 0.80 W/(m K), which is left out of the shares of the heat above. Our own correction for the longest sound waves, which phono3py's mesh samples poorly, gives 8% of the conductivity. In grains of 100 nm, whose walls scatter every phonon, it is 1.43 W/(m K), or 94% as much. That includes 0.80 W/(m K) of tunnelling, which was calculated again with the walls' scattering added to the modes' widths. Of the heat in those grains, tunnelling aside, half is carried below 88 cm⁻¹ and nine tenths below 546, and the lowest three branches carry 40%. With tunnelling, the conductivity within such a grain is 1.47 W/(m K) along a, 1.52 along b and 1.29 along c. Tunnelling isn't calculated again for the mean values without four-phonon scattering and with one isotope of each element, but is held at 0.80 W/(m K).", "By the fitted force constants, the lowest optical mode at Γ is 56 cm⁻¹, with 75% of its kinetic energy on Y and 23% on Gd; and the lowest mode of the waves that double the cell, at q = (0, 1/2, 1/2), is 59 cm⁻¹, with 63% of its kinetic energy on Y and 36% on Gd. A mode can be low because its atoms are heavy, so these shares needn't show which atom is held most loosely.", "At 600 K its phonons are strongly damped. Heat then also shifts their frequencies, which is left out, and can change the value by a third or more.", "A separate calculation of its harmonic spectrum, by frozen waves, found no imaginary mode at its own wavevectors."]}, "run_times": {"this_property": ["Drawing of randomly displaced supercells: 2 s on 4 vCPUs (AMD EPYC).", "r²SCAN single point, 68 runs (spin-polarised): from 13 s (66 atoms, 4 k-points) to 2.9 min (110 atoms, 9 k-points) on 16 vCPUs (Intel Xeon), summing to 50 min.", "PBEsol single point (22 atoms, 45 k-points, spin-polarised): 23 s on 4 vCPUs (Intel Xeon).", "PBEsol single point (22 atoms, 5×5×5 k-mesh, spin-polarised): 14 s on 16 vCPUs (Intel Xeon).", "PBEsol relaxation (22 atoms, 45 k-points, spin-polarised, 6 steps): 26 s on 16 vCPUs (Intel Xeon).", "PBEsol single point with band energies, 2 runs (22 atoms, 5×5×5 k-mesh, spin-polarised): 20 s (bands at 10 k-points) and 25 s (bands at 78 k-points) on 16 vCPUs (Intel Xeon).", "PBEsol DFPT permittivity and Born charges with their ground state (22 atoms, 45 k-points, further k-points of its own for the field's response, spin-polarised): 2.7 min on 16 vCPUs (Intel Xeon).", "phono3py and FourPhonon, phonon Boltzmann transport with three-phonon scattering and randomly sampled four-phonon processes, after a fit of force constants to given forces (22 atoms, 250 three-phonon q-points): 4.7 min on 16 vCPUs (AMD EPYC).", "Together these used 16 vCPU-hours."]}}